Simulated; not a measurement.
{"formula": "Sr2Au2SbP", "space_group": "P-6m2", "property": "Mössbauer parameters", "of": {"nucleus": "197Au"}, "method": {"name": "r²SCAN+rVV10", "program": "dft", "known_error": "Those of linear gold(I) were 11 to 38% too small, and those of square-planar gold(III) up to 1.9 mm/s off, most of all where the measured one is near zero."}, "notes": ["Spin–orbit coupling is left out, which can move the gradients at and beside Au and Sb. In our tests it moved some heavy elements' by next to nothing, and Bi's in Bi₂Se₃ by over half.", "The line was fitted to shifts from −1.47 to +2.45 mm/s, so one outside that range may be further off."], "values": {"sites": {"Au1": {"isomer_shift_mm_per_s": null, "quadrupole_splitting_mm_per_s": 4.34, "Vzz_1e21_V_per_m2": 40.9, "asymmetry": 0, "Vzz_axis": "along c"}, "Au2": {"isomer_shift_mm_per_s": null, "quadrupole_splitting_mm_per_s": 5.21, "Vzz_1e21_V_per_m2": 49.1, "asymmetry": 0, "Vzz_axis": "along c"}}}, "structure": {"cell": {"a": 4.538, "c": 8.534}, "sites": [["Sr", "2g", 0, 0, 0.2364], ["Au", "1c", "1/3", "2/3", 0], ["Au", "1f", "2/3", "1/3", 0.5], ["Sb", "1d", "1/3", "2/3", 0.5], ["P", "1e", "2/3", "1/3", 0]], "relaxed_in": "r²SCAN+rVV10", "starting_structure": "a calculated one from the Open Quantum Materials Database"}, "ground_state": {"method": "r²SCAN+rVV10", "program": "dft", "energy_above_hull_meV_per_atom": 48, "magnetic_order": "none"}, "notes_on_the_results": {"notes": ["The parameters are for atoms at rest. Velocities are for the γ ray of 77.3 keV. The splitting has the sign of eQVzz, for the ground level's tabulated quadrupole moment Q of +547 mb (Stone, IAEA, INDC(NDS)-0833, 2021). A site's number counts its element's sites in the structure's order.", "At Au1 the isomer shift comes out as +2.91 mm/s.", "At Au2 the isomer shift comes out as +3.51 mm/s.", "By Löwdin's projections in the DFT code, Au1's d orbitals hold 9.64 electrons, and dxy + dx²−y² − (dxz + dyz)/2 − dz² is −0.05, with z along the axis of Vzz; Au2's d orbitals hold 9.67 electrons, and dxy + dx²−y² − (dxz + dyz)/2 − dz² is −0.05, with z along the axis of Vzz. These counts move charge from anions to cations, so they compare only between sites with like neighbours, and to about 0.03 electron. A positive imbalance makes Vzz more positive, but uneven p orbitals, which aren't counted, often outweigh it.", "The isomer shift is against a source in Pt, from the density at the nucleus by a straight line that is fitted to the measured shifts of 12 sites. It misses those by nearly a fifth of their range, so the shift isn't given as a value."]}, "run_times": {"this_property": ["r²SCAN+rVV10 single point with electric field gradients (6 atoms, 3,240 k-points): 31 s on 4 vCPUs (Intel Xeon).", "r²SCAN+rVV10 single point with electric field gradients on a coarser k-mesh as a check (6 atoms, 1,568 k-points): 35 s on 4 vCPUs (Intel Xeon).", "r²SCAN+rVV10 single point (6 atoms, 726 k-points): 25 s on 4 vCPUs (AMD EPYC).", "Together these used 6.1 vCPU-minutes."]}}